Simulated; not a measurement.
{"material": "amorphous Zn₆₆Al₃₄ oxide", "nominal_atomic_percent": {"Al": 15.67, "O": 53.92, "Zn": 30.41}, "how_its_cells_were_made": "The learned potential PET-MAD-S 1.6 cooled 6 melts of about 102 atoms (starting temperature 3100 to 3600 K) at 68 to 78 K/ps, with its pressure corrected to DFT's, to 45% of their starting temperature, and then to 300 K in a few ps. VASP, in r²SCAN+rVV10 without spin, then relaxed each glass's atoms and volume at 0 K. Springs kept the hot anions from pairing. So fast a quench leaves more disorder than a real glass has, and the composition may really crystallise or unmix.", "cell": "Number 5 of 6. One cell's values scatter about the glass's.", "atoms_in_the_cell": {"Al": 16, "O": 55, "Zn": 31}, "structure": {"method": "A learned potential's quench, last relaxed in r²SCAN+rVV10 by our DFT code.", "cubic_cell_side_angstrom": 10.876, "positions_angstrom": {"Al": [[10.85, 10.7, 10.49], [5.23, 4.88, 2.44], [4.45, 3.26, 10.84], [10.27, 10.16, 4.07], [7.28, 3.44, 4.6], [5.85, 0.32, 10.32], [6.5, 10.47, 7.58], [5.02, 8.53, 9.16], [9.29, 8.75, 1.23], [9.63, 1.97, 5.92], [7.42, 3.64, 1.48], [4.94, 1.11, 5.32], [3.04, 7.13, 6.88], [6.07, 7.95, 1.38], [2.03, 4.75, 0.93], [8.93, 4.4, 9.75]], "O": [[2.8, 3.21, 0.59], [10.87, 8.62, 4.98], [7.73, 8.28, 1.84], [3.39, 1.93, 5.53], [8.38, 4.74, 0.5], [1.66, 2.82, 3.45], [1.56, 4.16, 8.27], [4.86, 1.71, 10.3], [5.36, 7.63, 10.65], [8.72, 10.79, 3.37], [3.54, 5.47, 1.71], [6.02, 6.37, 2.14], [4.48, 4.56, 9.68], [1.33, 7.23, 7.5], [10.14, 7.42, 0.49], [4.77, 8.62, 2.43], [9.05, 3.12, 4.71], [3.76, 5.55, 6.66], [10.5, 0.39, 8.86], [3.02, 0.18, 1.51], [9.82, 2.86, 9.73], [8.8, 7.02, 6.44], [6.38, 1.95, 4.76], [0.51, 1.11, 0.72], [0.43, 2.37, 6.4], [5.09, 10.62, 4.21], [2.0, 6.1, 10.57], [8.44, 1.97, 7.18], [1.28, 9.46, 10.32], [1.75, 7.87, 2.32], [0.5, 5.51, 5.25], [7.43, 10.13, 6.15], [9.27, 10.19, 0.23], [7.47, 4.52, 8.78], [1.23, 10.7, 3.98], [3.33, 8.05, 5.39], [6.31, 7.3, 4.88], [8.39, 2.22, 1.36], [10.04, 0.3, 5.57], [2.32, 1.41, 8.98], [0.35, 4.38, 1.31], [10.5, 9.27, 2.46], [5.11, 0.53, 6.99], [6.24, 8.74, 7.96], [9.88, 5.6, 8.92], [7.09, 0.36, 9.07], [5.65, 3.66, 1.21], [1.98, 10.15, 7.03], [9.46, 6.23, 3.21], [6.29, 10.7, 1.06], [7.14, 4.3, 3.1], [6.82, 4.45, 5.96], [3.61, 7.77, 8.46], [4.57, 10.12, 9.7], [4.6, 4.62, 4.04]], "Zn": [[3.11, 0.48, 10.44], [1.88, 9.3, 5.23], [0.73, 2.43, 8.9], [10.68, 7.13, 6.24], [0.2, 10.85, 7.13], [8.13, 0.33, 1.58], [3.45, 4.42, 8.15], [7.31, 0.18, 4.52], [3.27, 0.79, 7.5], [8.29, 5.85, 7.71], [7.37, 8.22, 6.29], [0.85, 5.9, 8.96], [1.14, 7.74, 0.41], [4.76, 10.61, 2.25], [4.99, 8.67, 4.49], [7.56, 6.73, 3.36], [9.81, 5.74, 1.3], [1.59, 9.9, 2.19], [7.15, 3.29, 7.41], [0.94, 4.24, 6.49], [5.36, 5.66, 5.54], [10.03, 4.68, 4.21], [0.1, 7.49, 3.35], [4.04, 6.24, 10.49], [10.23, 2.67, 0.87], [8.77, 1.28, 8.98], [3.17, 3.53, 4.25], [1.97, 1.87, 1.81], [1.94, 8.94, 8.59], [1.5, 1.51, 4.9], [3.49, 7.21, 2.5]]}}, "density": {"method": "The volume that VASP's r²SCAN+rVV10 gave after the learned potential's quench.", "known_error": "It was 4% from the measured density (root mean square) in 45 oxide glasses and dense films.", "g_per_cm3": 4.31}, "thermal_conductivity": {"method": "Calculated by the harmonic theory of Allen and Feldman, in r²SCAN+rVV10 without spin, by our plane-wave PAW DFT code. That relaxed the cell's atoms again at its volume, to 0.003 eV/Å, and found its force constants by perturbation theory, at 500 eV and Γ. They were interpolated to 4×4×4 wavevectors, with the long-ranged forces of the Born charges. A mode's diffusivity sums its couplings to the others by the heat flux, and we gave that sum's delta function a Gaussian's standard deviation of 1.1 meV, which is four spacings of the lower half of the modes. The modes have Bose–Einstein statistics, and the structure is frozen at every temperature. Anharmonicity, the long free paths of sound waves, any electrons' heat and a film's interfaces are left out.", "known_error": "It usually reads low, and it failed its check on films. For about 55 bulk oxide glasses at room temperature, it gave a median 0.8 of the measured value, and 0.65 to 1.1 for eight in ten. About a quarter of those were measured as diffusivities, which we multiplied by our own heat capacities. For 19 oxide and nitride films the median was 0.8 too, but that range was 0.5 to 1.6, and it predicted the changes between one laboratory's films no better than assuming none. In–Zn and In–Ga–Zn oxides read 0.45 to 0.75, and no oxide of Hf or Zr could be checked. Other temperatures are nearly unchecked, and the cold values can be much lower still, as Si₃N₄'s was at 100 K.", "cautions": ["Some of these results are doubtful; see the notes after them."], "at_300_k_w_per_m_k": 0.725, "along_x_y_and_z_at_300_k_w_per_m_k": [0.75, 0.733, 0.692], "by_temperature_w_per_m_k": {"100 K": 0.426, "150 K": 0.546, "200 K": 0.627, "250 K": 0.684, "300 K": 0.725, "400 K": 0.777, "500 K": 0.807, "600 K": 0.825}, "notes_on_the_results": {"cautions": ["In this cell, some interpolated modes away from Γ are imaginary, and are left out."]}}, "dielectric_response": {"method": "Perturbation theory in r²SCAN+rVV10 by our DFT code, on a shifted 2×2×2 mesh, with the ions' part from the harmonic modes at Γ. One soft mode can dominate that part in a cell.", "known_error": "These weren't themselves checked against measurements. In 356 oxide cells both constants were a median 2% above those of a method in VASP, whose static constant erred by about 25% against measured oxides. That one was 1.6 to 1.8 times too high for five of nine films with much La or Zr, and only 0.4 to 0.6 of the four highest measured constants, those of Nb₂O₅, SrTa₂O₆, LaLuO₃ and a bismuth borate.", "electronic_dielectric_constant": 3.35, "static_dielectric_constant": 14.6, "mean_born_charges_e": {"Al": 2.63, "O": -1.89, "Zn": 1.99}}, "run_times": ["r²SCAN+rVV10 relaxation, perturbation theory with a field and Allen–Feldman sums in our DFT code (102 atoms): 543 s on 16 vCPUs (AMD EPYC)."]}